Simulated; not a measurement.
{"formula": "InTeI", "space_group": "P2_1/c", "property": "orbital make-up of the electronic states", "method": {"name": "r²SCAN+rVV10, with Löwdin's projections of the states", "program": "our DFT code", "known_error": "In our tests on 61 crystals, our DFT code and VASP agreed within 0.05 eV on a centre and 1 point on a share nine times in ten, but another choice of orbitals often changes a share by 10 to 60% of itself, and typically moves a centre by 0.1 eV, or by 0.3 for an early metal's d and 0.7 for a metal's p."}, "notes": ["Our DFT code projects the states on free atoms' orbitals, made orthogonal by Löwdin's method, and our own script averages over energy, so counts and shares are approximate.", "A shell's centre is the mean energy of the middle 80% of its filled states, over all its element's atoms, and its marks are the means around their 10% and 90% points. Its count includes its share of the bonds, so a formally empty shell has one too.", "Energies are from the valence-band top, and states are counted down to −17 eV. A shell may have gaps between its marks, so its centre is a mean and needn't be a level. Weight in a distant band can pull a mark far out, and the centre too.", "The shares of the highest filled and the lowest empty state are means over any states that are degenerate with them. Those within 0.3 eV can differ, since a flatter band nearby can outweigh that state.", "The rest of the states lies in shells that aren't named, such as most elements' outer s, or in no orbital, as between the atoms.", "These states are calculated without spin–orbit coupling, which would split I 5p, In 5p and Te 5p.", "The remaining notes are on the crystal's structure and ground state.", "The gap in r²SCAN+rVV10 is typically 20 to 30% too narrow, by our tests.", "With spin–orbit coupling a gap in r²SCAN+rVV10 is usually too narrow, so it needn't be nearer the real one than the gap without."], "structure": {"cell": {"a": 8.061, "b": 7.739, "c": 8.412, "beta": 116.94}, "sites": [["In", "4e", 0.0327, 0.1957, 0.3874], ["Te", "4e", 0.1921, 0.6384, 0.9348], ["I", "4e", 0.3362, 0.1101, 0.1004]], "relaxed_in": "r²SCAN+rVV10", "starting_structure": "a measured one from the Crystallography Open Database"}, "values": {"filled_shells": {"In 5s": {"electrons_per_atom": 1.1, "centre_eV": -5.41, "lower_mark_eV": -10.9, "upper_mark_eV": -3.2}, "In 5p": {"electrons_per_atom": 1.7, "centre_eV": null, "lower_mark_eV": null, "upper_mark_eV": -0.9}, "Te 5s": {"electrons_per_atom": 1.7, "centre_eV": -10.35, "lower_mark_eV": -11.3, "upper_mark_eV": -6.1}, "Te 5p": {"electrons_per_atom": 4.2, "centre_eV": -1.93, "lower_mark_eV": -4.7, "upper_mark_eV": -0.5}, "I 5p": {"electrons_per_atom": 5.3, "centre_eV": -1.41, "lower_mark_eV": -3.3, "upper_mark_eV": -0.4}}, "shares_within_0.3_eV_of_the_valence_band_top_percent": {"I 5p": 57, "Te 5p": 37, "In 5p": 4, "In 5s": 1, "the rest": 2}, "shares_within_0.3_eV_of_the_conduction_band_bottom_percent": {"In 5s": 37, "Te 5p": 37, "I 5p": 11, "In 5p": 9, "Te 5s": 2, "the rest": 5}, "shares_of_the_highest_filled_state_percent": {"Te 5p": 57, "I 5p": 38, "In 5p": 3, "Te 5s": 1, "the rest": 1}, "shares_of_the_lowest_empty_state_percent": {"Te 5p": 43, "In 5s": 38, "I 5p": 7, "In 5p": 5, "Te 5s": 2, "the rest": 5}}, "ground_state": {"method": "r²SCAN+rVV10", "program": "our DFT code", "energy_above_hull_meV_per_atom": 0, "magnetic_order": "none"}, "notes_on_the_results": {"notes": ["Part of In 5p lies far down, among the s bands, which pull its lower mark down to −11.2 eV, and can pull its centre too, which comes out at −4.15 eV, so neither is given as a value."]}, "run_times": {"this_property": ["Our DFT code, r²SCAN+rVV10 single point with density of states (12 atoms, 4×4×4 k-mesh, 448-point k-mesh for the density of states): 51 s on 16 vCPUs (AMD EPYC)."]}}